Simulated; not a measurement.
{"formula": "BiSb7Te12", "space_group": "C2/m", "property": "Seebeck coefficient against doping and temperature", "of": {"carriers": "electrons"}, "method": {"name": "Boltzmann equation at a constant relaxation time, on HSE06's bands without spin–orbit coupling, as our own script fitted them to its levels and r²SCAN's", "program": "The DFT code and BoltzTraP2 26.3.1", "known_error": "In our tests on five undoped semimetals at 300 K, it had the wrong sign in two, and missed the measured coefficients by 8 to 79 μV/K, while it gave another, Fe₂VAl, a false gap of about 1 eV. In later tests with the DFT code on ScAs and WSi₂, whose bands overlap by over 1 eV, it had the right signs, and missed their small coefficients by up to 7 μV/K. In our tests on 16 doped crystals with gaps under 1 eV in r²SCAN, it missed 66 measured coefficients by 20 μV/K in the median, and nine in ten by under 70. Those tests were with spin–orbit coupling."}, "notes": ["BoltzTraP2 interpolated the bands from 611 k-points that symmetry leaves distinct, and misses further points near the edges by about 7 meV.", "Each mass is that of one parabolic band with as many electrons and the same conductivity or Seebeck coefficient. Those are of the electrons alone, and count the undoped crystal's own among them.", "The values without an axis are for grains of all orientations side by side. In so low a symmetry the axes are the conductivity's principal ones, which are found anew at each doping and temperature.", "While one sign of carrier conducts, the coefficient depends on how the relaxation time changes with energy, and not on its length. The second set of values has scattering in proportion to the density of states, which in doped crystals missed measurements by more, nearly always falling short, and sometimes had the wrong sign.", "Doping only moves the Fermi level in the static crystal's bands, which is crude at 10²¹ per cm³. Phonon drag and polarons are left out, and whether the crystal can be so doped or so heated isn't calculated.", "The remaining notes are on the crystal's structure and ground state.", "The ground state's band edges weren't searched for again with spin–orbit coupling, so its gap with that may be too wide. The ground state's two gaps alone don't show whether spin–orbit coupling has inverted the bands.", "Without spin–orbit coupling, the gap in r²SCAN+rVV10 of a compound of Pb, Bi or Po can be far wider than the real one, as it is in PbTe and Bi₂Te₃.", "With spin–orbit coupling a gap in r²SCAN+rVV10 is usually too narrow, unless the bands are inverted, so it needn't be nearer the real one than the gap without."], "caution": "Some of these results are doubtful; see the notes after them.", "values": {"net_doping_per_cm3": [1e+18, 1e+19, 1e+20, 1e+21], "seebeck_coefficient_microvolt_per_K": {"300 K": [-382, -221, -109, -27], "600 K": [-532, -352, -185, -56], "900 K": [-191, -396, -239, -86]}, "seebeck_coefficient_with_scattering_by_density_of_states_microvolt_per_K": {"300 K": [-222, -79, -16, 13], "600 K": [-351, -196, -66, 8], "900 K": [29, -231, -117, -5]}, "seebeck_coefficient_by_axis_microvolt_per_K": {"best conducting": {"300 K": [-377, -217, -109, -22], "600 K": [-528, -347, -180, -47], "900 K": [-217, -392, -231, -76]}, "second": {"300 K": [-385, -226, -110, -29], "600 K": [-536, -357, -188, -56], "900 K": [-198, -399, -241, -83]}, "third": {"300 K": [-389, -224, -106, -39], "600 K": [-532, -357, -191, -82], "900 K": [-103, -401, -258, -121]}}, "conductivity_over_relaxation_time_1e18_per_ohm_m_s": {"300 K": [0.23, 2.2, 18, 92], "600 K": [0.18, 1.7, 15, 84], "900 K": [0.45, 1.4, 12, 73]}, "conductivity_over_relaxation_time_by_axis_1e18_per_ohm_m_s": {"best conducting": {"300 K": [0.34, 3.3, 26, 120], "600 K": [0.25, 2.4, 21, 110], "900 K": [0.6, 1.9, 16, 93]}, "second": {"300 K": [0.25, 2.5, 21, 120], "600 K": [0.21, 2.0, 18, 100], "900 K": [0.53, 1.6, 14, 88]}, "third": {"300 K": [0.091, 0.92, 7.4, 43], "600 K": [0.074, 0.71, 6.3, 41], "900 K": [0.22, 0.6, 5.2, 38]}}, "undoped_seebeck_coefficient_microvolt_per_K": {"300 K": -124, "600 K": -104, "900 K": -70}, "undoped_seebeck_coefficient_with_scattering_by_density_of_states_microvolt_per_K": {"300 K": 270, "600 K": 191, "900 K": 104}, "undoped_seebeck_coefficient_by_axis_microvolt_per_K": {"best conducting": {"300 K": -195, "600 K": -146, "900 K": -102}, "second": {"300 K": -82, "600 K": -101, "900 K": -78}, "third": {"300 K": -12, "600 K": 5, "900 K": 30}}, "undoped_conductivity_over_relaxation_time_1e18_per_ohm_m_s": {"300 K": 6.4e-05, "600 K": 0.033, "900 K": 0.42}, "undoped_conductivity_over_relaxation_time_by_axis_1e18_per_ohm_m_s": {"best conducting": {"300 K": 8.9e-05, "600 K": 0.045, "900 K": 0.55}, "second": {"300 K": 7.4e-05, "600 K": 0.039, "900 K": 0.49}, "third": {"300 K": 2.9e-05, "600 K": 0.016, "900 K": 0.22}}, "undoped_carriers_of_each_sign_per_cm3": {"300 K": 150000000000000.0, "600 K": 1e+17, "900 K": 1.8e+18}, "fermi_level_above_the_conduction_band_bottom_eV": {"300 K": [-0.02, 0.05, 0.16, 0.36], "600 K": [-0.15, -0.02, 0.12, 0.34], "900 K": [-0.25, -0.13, 0.05, 0.31]}, "conductivity_mass_in_electron_masses": {"300 K": [0.12, 0.13, 0.16, 0.31], "600 K": [0.16, 0.16, 0.19, 0.34], "900 K": [0.22, 0.22, 0.24, 0.39]}, "seebeck_mass_in_electron_masses": {"300 K": [0.42, 0.53, 0.86, 0.91], "600 K": [0.75, 0.77, 0.91, 0.95], "900 K": [0.91, 0.91, 0.96, 1.0]}, "highest_power_factor_over_relaxation_time_1e10_W_per_m_K2_s": {"300 K": 23, "600 K": 55, "900 K": 79}, "doping_at_that_power_factor_per_cm3": {"300 K": 2e+20, "600 K": 2e+20, "900 K": 3e+20}, "seebeck_coefficient_at_that_power_factor_microvolt_per_K": {"300 K": -92, "600 K": -145, "900 K": -164}, "with_a_coefficient_of_at_least_100_microvolt_per_K": {"highest_power_factor_over_relaxation_time_1e10_W_per_m_K2_s": {"300 K": 23}, "doping_at_that_power_factor_per_cm3": {"300 K": 1e+20}, "seebeck_coefficient_at_that_power_factor_microvolt_per_K": {"300 K": -101}}, "gap_of_these_bands_eV": 0.48}, "structure": {"cell": {"a": 14.898, "b": 17.192, "c": 11.474, "beta": 115.62}, "sites": [["Bi", "4i", 0.1035, 0, 0.8066], ["Sb", "4i", 0.3949, 0, 0.1879], ["Sb", "8j", 0.1004, 0.2498, 0.8055], ["Sb", "8j", 0.146, 0.375, 0.1919], ["Sb", "8j", 0.1477, 0.1257, 0.1908], ["Te", "2a", 0, 0, 0], ["Te", "2b", 0, 0.5, 0], ["Te", "4g", 0, 0.2499, 0], ["Te", "4i", 0.2198, 0, 0.6411], ["Te", "4i", 0.2852, 0, 0.3531], ["Te", "8j", 0.0341, 0.3754, 0.3547], ["Te", "8j", 0.0393, 0.1284, 0.3591], ["Te", "8j", 0.215, 0.2503, 0.6455], ["Te", "8j", 0.2491, 0.3741, -0.0004]], "relaxed_in": "r²SCAN+rVV10", "starting_structure": "an ordered model of a disordered alloy, made by putting other elements into a structure from the Materials Project or the Crystallography Open Database and relaxing it with the learned potential PET-OMat"}, "ground_state": {"method": "r²SCAN+rVV10", "program": "dft", "energy_above_hull_meV_per_atom": 0, "magnetic_order": "none"}, "notes_on_the_results": {"notes": ["The bands are r²SCAN's, corrected by a fit to HSE06's own levels at 45 k-points. Near the edges the fit misses a point that is left out of it by about 15 meV, on average.", "The bands have a gap of 0.48 eV, against a gap of 0.34 eV in r²SCAN. HSE06 was made self-consistent on a thin k-mesh, which can widen a narrow gap by about 0.05 eV.", "Within 0.3 eV of their bottom, the conduction bands have minima at Γ (one valley), at a point near k = (0.36, 0.03, −0.47) (2 valleys, 0.07 eV higher), at a point near k = (0.17, 0.33, 0.31) (4 valleys, 0.08 eV higher), at the zone-boundary point k = (0, 1, 0) (one valley, 0.18 eV higher) and further off at other points. Here k is in the reciprocal axes of the conventional cell. Near the conduction band's bottom the fit misses one of HSE06's own levels by 38 meV, so a valley there may be only the fit's, and the electrons' masses and coefficients may be well off. Valleys with a barrier of under 15 meV between them count as one.", "These bands leave out spin–orbit coupling, which in so large a cell could need more than the 108 GiB of memory that we gave a run. It would change the coefficient wherever it splits or moves a band's edge. In the DFT code's r²SCAN, the bands have a gap of 0.12 eV with it, and a gap of 0.34 eV without.", "The undoped crystal's own electrons and holes change the coefficient by 10 μV/K or more up to 10¹⁸ per cm³ at 600 K and up to 10¹⁹ at 900 K, and the second set's often at heavier doping and lower temperature too. Those values hang on the gap, and on giving electrons and holes the same relaxation time.", "The undoped values hang on the gap, and the coefficient above all on the assumption that electrons and holes have the same relaxation time. At 300, 600 and 900 K the two sets disagree even in its sign, so the bands alone don't settle it. At 300 K they hold only for a perfect crystal, since a real one's defects can outnumber so few carriers.", "The highest power factor is sought among the dopings of 10¹⁷ to 10²¹ per cm³ that give the coefficient the carriers' own sign, and leave the Fermi level within 0.5 eV of the gap. At 300 K its coefficient is under 100 μV/K in size, so the carriers' own conduction of heat would leave a poor thermoelectric."]}, "run_times": {"this_property": ["r²SCAN single point (40 atoms, 8 k-points): 31 s on 4 vCPUs (Intel Xeon).", "r²SCAN single point (40 atoms, 36 k-points): 30 s on 16 vCPUs (AMD EPYC).", "r²SCAN single point with band energies, 25 runs (40 atoms): from 24 s (18 k-points, bands at 3 k-points) to 95 s (18 k-points, bands at 44 k-points) on 16 vCPUs (AMD EPYC), summing to 27 min.", "Gaussian-process model of a hybrid's correction to the bands, 4 runs: 5 to 8 s each on 4 vCPUs (AMD EPYC), summing to 26 s.", "HSE06 single point with band energies, 7 runs (40 atoms, 4 k-points, bands at 6 k-points, light settings): 66 s to 2.2 min each on 32 vCPUs, summing to 11 min.", "BoltzTraP2, band interpolation and Boltzmann transport (40 atoms, 33 bands, 611 irreducible k-points): 10 s on 4 vCPUs (AMD EPYC).", "BoltzTraP2, band interpolation and search for valleys (40 atoms, 33 bands, 611 irreducible k-points): 6 s on 4 vCPUs (AMD EPYC).", "Together these used 13 vCPU-hours."]}}